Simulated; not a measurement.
{"formula": "CaAgAl3", "space_group": "Cmcm", "property": "relaxed structure and formation energy", "method": {"name": "r²SCAN", "program": "dft", "known_error": "On alloys and other crystals with few anions or none in our tests, it missed measured formation enthalpies by 0.05 eV per atom and volumes by 1.5% on average. Its competing phases and elements may have used any of our builds. Put on one zero, their energies agreed within 0.13 meV per atom in nine of ten, but about one magnetic run in fifty ended in another state."}, "notes": ["A learned potential took the relaxation's first steps, and DFT finished it. No distortion of lower symmetry was looked for, except any that an order of spins or orbitals brings, so the crystal may be unstable against one.", "The hull is built from a list of measured and predicted phases of these elements, in the same method. Most of those were relaxed by a learned potential and then loosely by DFT, which in a few left the potential's cell as it was.", "In our tests the cohesive energies of 22 transition metals missed by 0.4 eV per atom on average, and a compound carries its elements' errors in proportion.", "The states at the Fermi level are averaged over about 0.1 eV.", "A label such as Al1 counts that element's sites, in the structure's order.", "The formation energy is relative to fcc Ca, fcc Ag and fcc Al."], "structure": {"cell": {"a": 5.917, "b": 11.739, "c": 5.886}, "sites": [["Ca", "4c", 0, 0.2494, 0.25], ["Ag", "4c", 0, 0.6392, 0.25], ["Al", "4c", 0, 0.8579, 0.25], ["Al", "8e", 0.249, 0, 0]], "relaxed_in": "r²SCAN", "before_relaxation": {"source": "a calculated one from the Open Quantum Materials Database", "space_group": "Cmcm", "cell": {"a": 5.915, "b": 11.822, "c": 5.9}, "sites": [["Ca", "4c", 0, 0.2496, 0.25], ["Ag", "4c", 0, 0.6408, 0.25], ["Al", "4c", 0, 0.8585, 0.25], ["Al", "8e", 0.2494, 0, 0]]}}, "values": {"formation_energy_eV_per_atom": -0.298, "energy_above_hull_meV_per_atom": 3, "cohesive_energy_eV_per_atom": 3.44, "band_gap_eV": 0.0, "states_at_fermi_level_per_eV_per_atom": 0.33, "unenhanced_sommerfeld_coefficient_mJ_per_K2_per_mol_of_atoms": 0.78, "density_g_per_cm3": 3.72, "volume_Å3_per_atom": 20.44, "magnetic_order": "none", "dimensions_of_bonding": 3, "is_polar": false, "nearest_neighbours_Å": {"Ag–Al": 2.57, "Ca–Al": 3.2}, "neighbours": {"Ca": "12 Al at 3.20 to 3.61 Å and 4 Ag (2 at 3.22 and 2 at 3.23 Å)", "Ag": "5 Al (1 at 2.57 and 4 at 2.65 Å) and 4 Ca (2 at 3.22 and 2 at 3.23 Å)", "Al1": "1 Ag at 2.57 Å, 4 Al at 2.67 Å and 4 Ca (2 at 3.20 and 2 at 3.22 Å)", "Al2": "2 Ag at 2.65 Å, 6 Al at 2.67 to 2.97 Å and 4 Ca (2 at 3.59 and 2 at 3.61 Å) [distorted cuboctahedron]"}, "lowest_mixture_of_other_formulas": [{"formula": "Ca2AgAl7", "space_group": "P4mm", "share_of_atoms": 0.4, "formation_energy_eV_per_atom": -0.278, "structure_is_by_analogy": true}, {"formula": "CaAg2Al3", "space_group": "P6/mmm", "share_of_atoms": 0.36, "formation_energy_eV_per_atom": -0.302, "structure_is_from": "Alexandria"}, {"formula": "Ca3Ag2Al7", "space_group": "R-3m", "share_of_atoms": 0.24, "formation_energy_eV_per_atom": -0.338, "structure_is_from": "the Materials Project"}], "energy_above_that_mixture_meV_per_atom": 3}, "notes_on_the_results": {"notes": ["Another structure of this formula, one built by analogy with a form of CaAuAl₃, in space group I4mm, is level with the crystal, and has nearly the same volume.", "No moments survive from a start with parallel spins."]}, "run_times": {"relaxation_and_ground_state": ["The learned potential PET-MAD, first guess at the structure, which DFT may not use (10 atoms): 17 s on 4 vCPUs (Intel Xeon).", "r²SCAN single point, 4 runs (10 atoms): from 8 s (144 k-points, light settings) to 18 s (432 k-points) on 4 vCPUs (AMD EPYC), summing to 50 s.", "r²SCAN relaxation, 2 runs (10 atoms): 11 s (200 k-points, 5 steps) and 14 s (432 k-points, 6 steps) on 16 vCPUs (AMD EPYC).", "r²SCAN single point with band energies (10 atoms, 256 k-points, bands at 179 k-points): 10 s on 16 vCPUs (AMD EPYC).", "Together these used 14 vCPU-minutes."]}}